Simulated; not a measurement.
{"title": "A matched pair for the selective deposition of Ru: Ru(tmm)(CO)₃, with no inhibitor, on W₂N(001) and on SiO₂", "precursor": "Ru(tmm)(CO)₃ [tricarbonyl(trimethylenemethane)ruthenium]", "co-reactant": "H₂ [hydrogen]", "series": ["Selective deposition: Ru(tmm)(CO)₃ [tricarbonyl(trimethylenemethane)ruthenium], with no inhibitor, on two surfaces. The first is each member in turn, and the second is amorphous SiO₂ with 4.1 OH per nm²", "Selective deposition: each precursor, with no inhibitor, on two surfaces. The first is bare tetragonal W₂N(001), of the β-Mo₂N type, and the second is amorphous SiO₂ with 4.1 OH per nm²"], "method": "Plane-wave PAW DFT, on periodic slabs. Learned potentials quenched any glass and proposed the poses and paths, and r²SCAN+rVV10 refined the lowest, so it gives the structures, bond lengths and charges. The other functionals' energies are single points on those structures, with hybrids only where the slab has a gap. A lower pose or path may exist, and only a few sorts of first reaction were searched.", "known_errors": "Such calculations failed our test of whether they predict a measured selectivity. A kinetic rule, which we fixed beforehand, turned their energies into a call of growth on one surface, on the other, or with no selectivity. It was right for 22 of 50 published cases (44%), where always saying “no selectivity” is right for 25. Of the 25 selective cases it got 6 and had 3 backwards, and it called 9 of the other 25 selective. Where all the functionals agreed it was right for 19 of 38. On 24 further cases it got 11, as does that same guess. This tests the slabs, the energies and that rule together, and says nothing of any one energy's accuracy. The simpler comparisons of rates that are given here weren't tested themselves, and neither they nor the methods' agreement should be read as a forecast of whether or where a film grows. Each surface is one small, ideal patch, which is taken to stay as it is. A rate is that of the most reactive site that was found, however scarce, so a face with few such sites can seem as reactive as one with many. Steps, grain boundaries, dirt, later reactions, the precursor's decomposition in the gas and the growth of nuclei are left out, so a ratio of first steps' rates isn't a film's selectivity. This method's transition states missed our check against measurements: r²SCAN+rVV10 put 18 of 19, mostly of small molecules on silicon and metals, lower against the gas than experiments do, and was off by 0.38 eV on average (76% of their mean size, or 3.7 decades in a rate at 250 °C), and rev-vdW-DF2 by 0.30 eV (59%). A second check judged r²SCAN+rVV10's mean errors by pass marks that we fixed beforehand. Its measurements are mostly of small molecules, and its desorptions mostly of weakly bound ones, near 200 K. The 55 free-energy barriers to desorption from metals were 22% off, mostly too high, which passes, but is no better than guessing one value for all (rev-vdW-DF2 was 30% off, mostly too low, and misses). Without Au and Ag r²SCAN+rVV10's error is 32%, which would miss. The 31 on bare oxides and graphite were 18% off, which passes (rev-vdW-DF2 was 29% off, and misses). The 20 prefactors of desorption were 1.5 decades off, mostly too high, which only just passes, but is no better than guessing one value for all. The 16 free-energy barriers to a first reaction on metals were 26% off, mostly too low, which misses (rev-vdW-DF2 was 26% off, mostly too low, and misses). The 14 free-energy barriers to a layer's decomposition on metals were 51% off, mostly too high, which misses, and is no better than guessing one value for all (rev-vdW-DF2 was 50% off, and misses). The worst was four times too high, in a perfect layer that left its fragments no free site, and 3 more layers gave no value. The 10 chances that a precursor reacts at a collision were 4.2 decades off, too high in 8, which misses, and is no better than guessing one value for all (rev-vdW-DF2 was 4.0 decades off, too high in 8, and misses). About half of those references are our estimates from the dose that saturates a face, whereas the calculation is for its best site. The 12 chances that H₂ or CH₄ reacts at a collision with a metal were 1.6 decades off, too high in 12, which passes (rev-vdW-DF2 was 1.0 decades off, too high in 10, and passes). The 43 full layers' densities were 27% off, which misses. On metals the outcome was right for 42 of 43 molecules that react on heating, and 18 of 27 that leave whole, which misses. Another 5 of its slowest cases hadn't ended. No rate was checked for a precursor of Mo, Ru or Hf, on a native oxide, or for any precursor on a layer. The W₂N(001) slab isn't in its lowest form. The values here count from the slab as it was prepared, unless they say otherwise. The SiO₂ slab isn't in its lowest form. The values here count from the slab as it was prepared, unless they say otherwise.", "definitions": "Energies are electronic ones, in eV, with no zero-point term. A binding energy, a top and a reaction energy count from the surface and the molecule apart, and are negative where they lie lower. A reaction's top is its highest saddle, or what stands in for one, and its products may lie higher still. Its barrier is that top above the whole molecule's bound state, as it's given. No barrier was searched between that state and the gas or a path's start, so the desorption barrier is taken as the binding's size. A reaction's values are those of the site where its path was followed, and its product may lie lower at another. A table of the fastest reaction's rates takes each method's own fastest at each temperature. A star marks what is bound to the surface, and ·H a molecule or ligand that has taken up a hydrogen.", "rates": {"about": "Rates are by transition-state theory, from each named method's energies on r²SCAN+rVV10's structures, with a value for each temperature. The spread is the range of the methods' logarithms. rev-vdW-DF2 and optB88-vdW are close kin, so their agreement shows little. Gases are ideal, with their translation, rigid rotation, symmetry number and spin. Calculated vibrations are r²SCAN+rVV10's harmonic ones, of the whole molecule and of the surface's light atoms that it engages. A small imaginary one counts as real, and any under 50 cm⁻¹ is raised to that. Estimated vibrations come from a rule of ours, which turns a gas's rigid motions into soft vibrations and is fitted to calculated ones, so their prefactors are only typical ones. On 919 calculated states, most of them outside that fit, it misses the free energy's thermal part by 12% on average (about 13-fold in a rate at 280 °C), and by far more with bulky ligands, so it's shifted to match a like calculated state where there is one. Where H₂ meets a precursor's fragment, the estimate for a top or an added product is instead the median of the like calculated ones, which misses those by 7% on average. Every site is taken to cover 0.2 nm², to match the calculated one, to ignore its neighbours and to trap each molecule that strikes it while it's empty. Desorption follows from that by detailed balance. “At once” marks a constant over kT/h, about 10¹³ s⁻¹, where this theory fails and no spread is given. A reaction's rate is how fast an unreacted site is converted for good, if that were its only reaction. A product can fall back until its by-product leaves, or until a further step uses it up, which is assumed to take a second. Only the time that a site spends unreacted is counted, so a rate can exceed that step's. An H atom that splits off an arriving molecule on a metal is assumed not to return. The rate includes the wait for a molecule, so it can't exceed the collisions, and methods that all reach that limit may still differ on the barrier. Tunnelling, other conformers and a weakly bound molecule's free gliding are left out, so the spread isn't the whole error. These are single steps on an ideal face, and not rates of growth.", "celsius": [150, 250, 350], "pressures_Pa": {"precursor": 10, "co-reactant": 100}}, "surfaces": {"W₂N(001)": {"is": "bare tetragonal W₂N(001), of the β-Mo₂N type", "note": "This ordered crystal is a model of the cubic phase, whose N atoms are disordered.", "work_function_eV": {"r²SCAN+rVV10": 3.89}}, "SiO₂": {"is": "amorphous SiO₂ with 4.1 OH per nm²", "note": "This is one patch of 1.5 nm² of one glass, whose sites differ from each other and from other patches'. It has strained small rings, and hollows about 5 Å deep.", "its_form_here": "These are the values of another form of the surface, 0.02 eV below the prepared one in r²SCAN+rVV10, to which it relaxed once a molecule was taken off.", "slab's_band_edges_from_the_vacuum_eV": {"r²SCAN+rVV10": {"highest_filled": -7.92, "lowest_empty": -1.73}, "HSE06-D3(BJ)": {"highest_filled": -8.86, "lowest_empty": -1.55}}}}, "precursor_on_the_clean_surfaces": {"W₂N(001)": {"cell": "1.46 nm², 96 atoms before the gas, 3×3 k-points and 540 eV", "doubts": ["Some of these results are doubtful; see the notes after them."], "whole_molecule": {"held_by": "7 bonds between its C and the face's W, 3 bonds between its O and the face's W and 1 bond between its Ru and the face's N", "shortest_distances_Å": {"its C to the face's W": 2.13, "its O to the face's W": 2.09, "its Ru to the face's N": 2.44}, "its_most_stretched_bond": "Ru–C, by 73%", "bader_charge_of_the_bound_molecule_e": -2.9, "binding_energy_eV": {"r²SCAN+rVV10": -5.27, "rev-vdW-DF2": -4.31, "optB88-vdW": -4.17, "spread": "1.10 eV (21%)"}, "vibrations": "calculated", "desorption": {"log10_prefactor_per_second_at_250_C": 20.9, "log10_rate_constant_per_second": {"r²SCAN+rVV10": [-43.2, -30.9, -22.6], "rev-vdW-DF2": [-31.8, -21.7, -14.9], "optB88-vdW": [-30.1, -20.4, -13.8], "spread": [13.1, 10.5, 8.8]}}}, "fastest_reaction_by_r²SCAN+rVV10_at_250_C": {"equation": "Ru(tmm)(CO)₃ → C₇H₅O₃Ru* + H*, by C–H scission, on the face's metal atoms", "doubts": ["Some of these results are doubtful; see the notes after them."], "sort": "scission of one of its C–H bonds on the face's metal atoms", "lengths_at_its_top_Å": {"C–H, parting": 1.69}, "bader_charge_of_the_gas's_atoms_at_its_end_e": -3.56, "barrier_eV": {"r²SCAN+rVV10": 0.59, "rev-vdW-DF2": 0.58, "optB88-vdW": 0.61, "spread": "0.03 eV (5%)"}, "top_eV": {"r²SCAN+rVV10": -4.68, "rev-vdW-DF2": -3.73, "optB88-vdW": -3.56, "spread": "1.12 eV (24%)"}, "reaction_energy_eV": {"r²SCAN+rVV10": -5.61, "rev-vdW-DF2": -4.51, "optB88-vdW": -4.35, "spread": "1.26 eV (22%)"}, "vibrations": "calculated", "log10_prefactor_per_second_at_250_C": 13.0, "notes_on_the_results": {"doubts": ["Its reaction energy is that of a lower form of the product, to which no way was calculated."]}}, "log10_rate_of_the_fastest_reaction_per_site_per_second": {"r²SCAN+rVV10": [4.2, 4.2, 4.1], "rev-vdW-DF2": [4.2, 4.2, 4.1], "optB88-vdW": [4.2, 4.2, 4.1], "spread": [0.0, 0.0, 0.0]}, "other_reactions": [{"equation": "Ru(tmm)(CO)₃ → Ru(tmm)(CO)₂* + CO*", "doubts": ["Some of these results are doubtful; see the notes after them."], "r²SCAN+rVV10": {"top_eV": -4.52, "reaction_energy_eV": -5.57}, "notes_on_the_results": {"doubts": ["At 250 °C its product mostly falls back.", "Its top has no imaginary vibration among the atoms that were moved, so it's very flat, or needs more of the face to move.", "Its saddle is very loose, or another motion's."]}}], "notes_on_the_results": {"doubts": ["The bound molecule has a bond far longer than in the gas (Ru–C, by 73%), so it's only loosely called whole. Its binding, and the barriers that count from it, are those of a molecule that has already opened or partly come apart."]}}, "SiO₂": {"cell": "1.45 nm², 101 atoms before the gas, 1×1 k-points and 540 eV", "whole_molecule": {"held_by": "1 hydrogen bond between its O and the face's H", "shortest_distances_Å": {"its O to the face's H": 2.04}, "bader_charge_of_the_bound_molecule_e": 0.04, "binding_energy_eV": {"rev-vdW-DF2": -0.73, "optB88-vdW": -1.06, "HSE06-D3(BJ)": -0.93, "ωB97M-V": -0.89}, "vibrations": "calculated", "desorption": {"log10_prefactor_per_second_at_250_C": 17.6, "log10_rate_constant_per_second": {"r²SCAN+rVV10": [8.8, 10.5, 11.6], "rev-vdW-DF2": [10.3, 11.7, 12.7], "optB88-vdW": [6.3, 8.5, 9.9], "HSE06-D3(BJ)": [7.9, 9.8, 11.0], "ωB97M-V": [8.4, 10.2, 11.4], "spread": [4.0, 3.2, 2.8]}}}, "fastest_reaction_by_r²SCAN+rVV10_at_250_C": {"equation": "O–H* + Ru(tmm)(CO)₃ → O–Ru(CO)₃(tmm·H)*", "doubts": ["Some of these results are doubtful; see the notes after them."], "sort": "addition of the face's O–H to its tmm ligand and its Ru", "lengths_at_its_top_Å": {"O–H, parting": 1.51, "H–C, forming": 1.3, "Ru–O, forming": 3.41}, "bader_charge_of_the_gas's_atoms_at_its_end_e": 0.73, "barrier_eV": {"r²SCAN+rVV10": 1.03, "rev-vdW-DF2": 0.96, "optB88-vdW": 0.96, "HSE06-D3(BJ)": 1.05, "ωB97M-V": 1.02, "spread": "0.09 eV (9%)"}, "top_eV": {"r²SCAN+rVV10": 0.17, "rev-vdW-DF2": 0.24, "optB88-vdW": -0.1, "HSE06-D3(BJ)": 0.12, "ωB97M-V": 0.13, "spread": "0.34 eV (200%)"}, "reaction_energy_eV": {"r²SCAN+rVV10": -1.23, "rev-vdW-DF2": -1.05, "optB88-vdW": -1.39, "HSE06-D3(BJ)": -1.19, "ωB97M-V": -1.33, "spread": "0.34 eV (28%)"}, "vibrations": "calculated", "log10_prefactor_per_second_at_250_C": 12.0, "notes_on_the_results": {"doubts": ["By r²SCAN+rVV10 at 250 °C its product mostly falls back, so its rate rests on the assumed further step, and would be higher if that is quicker.", "Its reaction energy is that of a lower form of the product, to which no way was calculated."]}}, "log10_rate_of_the_fastest_reaction_per_site_per_second": {"r²SCAN+rVV10": [-3.4, -3.8, -5.5], "rev-vdW-DF2": [-4.3, -5.5, -6.9], "optB88-vdW": [-0.3, -2.2, -4.2], "HSE06-D3(BJ)": [-2.8, -4.1, -5.8], "ωB97M-V": [-3.0, -3.0]}, "other_reactions": [{"equation": "Ru(tmm)(CO)₃ → Ru(tmm)(CO)₂* + CO", "doubts": ["Some of these results are doubtful; see the notes after them."], "r²SCAN+rVV10": {"top_eV": 1.03, "reaction_energy_with_the_by_product_in_the_gas_eV": 0.93}, "notes_on_the_results": {"doubts": ["Its saddle is very loose, or another motion's."]}}]}}, "co_reactant_on_the_clean_surface": {"W₂N(001)": {"cell": "1.46 nm², 96 atoms before the gas, 3×3 k-points and 510 eV", "doubts": ["Some of these results are doubtful; see the notes after them."], "whole_molecule": {"held_by": "2 bonds between its H and the face's W", "shortest_distances_Å": {"its H to the face's W": 1.84}, "its_most_stretched_bond": "H–H, by 24%", "bader_charge_of_the_bound_molecule_e": -0.23, "binding_energy_eV": {"r²SCAN+rVV10": -0.83, "rev-vdW-DF2": -0.66, "optB88-vdW": -0.62, "spread": "0.21 eV (25%)"}, "vibrations": "calculated", "desorption": {"log10_prefactor_per_second_at_250_C": 15.5, "log10_rate_constant_per_second": {"r²SCAN+rVV10": [8.1, 9.3], "rev-vdW-DF2": [8.5, 9.8, 10.7], "optB88-vdW": [10.2, 11.0]}}}, "fastest_reaction_by_r²SCAN+rVV10_at_250_C": {"equation": "H₂ → H* + H*, on the face's metal atoms", "doubts": ["Some of these results are doubtful; see the notes after them."], "sort": "scission of its H–H bond on the face's metal atoms", "lengths_at_its_top_Å": {"H–H, parting": 1.19}, "bader_charge_of_the_gas's_atoms_at_its_end_e": -0.81, "barrier_eV": {"r²SCAN+rVV10": 0.03, "rev-vdW-DF2": 0.07, "optB88-vdW": 0.07, "spread": "0.04 eV"}, "top_eV": {"r²SCAN+rVV10": -0.8, "rev-vdW-DF2": -0.59, "optB88-vdW": -0.55, "spread": "0.25 eV (31%)"}, "reaction_energy_eV": {"r²SCAN+rVV10": -1.41, "rev-vdW-DF2": -1.1, "optB88-vdW": -1.13, "spread": "0.31 eV (22%)"}, "vibrations": "calculated", "notes_on_the_results": {"doubts": ["By r²SCAN+rVV10 at 250 °C its H could return within a second, so its rate holds only if that H is carried off.", "Its reaction energy is that of a lower form of the product, to which no way was calculated."]}}, "log10_rate_of_the_fastest_reaction_per_site_per_second": {"r²SCAN+rVV10": [6.3, 6.2, 6.2], "rev-vdW-DF2": [6.3, 6.2, 6.2], "optB88-vdW": [6.3, 6.2, 6.2], "spread": [0.0, 0.0, 0.0]}, "other_reactions": [{"equation": "H₂ → H* + H*, with one H going to the face's N", "doubts": ["Some of these results are doubtful; see the notes after them."], "r²SCAN+rVV10": {"top_eV": 0.46, "reaction_energy_eV": -0.42}, "notes_on_the_results": {"doubts": ["At 250 °C its product mostly falls back.", "Its reaction energy is that of a lower form of the product, to which no way was calculated."]}}], "notes_on_the_results": {"doubts": ["The bound molecule has a bond far longer than in the gas (H–H, by 24%), so it's only loosely called whole."]}}}, "comparison": {"about": "These are calculated steps on ideal slabs, and no forecast of whether or where a film grows, even where the methods agree. A rule that we built on such steps called 22 of 50 published cases of selective deposition rightly (44%), where always saying “no selectivity” gets 25. What follows comes from the same states as the rates above. The precursor's uptake is how often an empty site gains it for at least a second. Where the bound molecule stays that long, every collision is assumed to count, less any that a calculated saddle before that state turns back. Otherwise it's the collisions times the chance of its likeliest reaction that leaves its central atom there. It has a range where a product can fall back or carry that atom off, or where the whole molecule, if it ignored its neighbours, would fill most sites but leaves within a second, as the further step that uses that state up takes a second or no time. Where r²SCAN+rVV10 has a by-product leave within that second, its calculated exit is the further step, and gives no range.", "log10_of_the_precursor's_uptake_on_W₂N(001)_over_that_on_SiO₂": {"r²SCAN+rVV10": [7.6, 8.0, "7.0 to 9.6"], "rev-vdW-DF2": [8.5, "7.9 to 9.6", "7.5 to 11.0"], "optB88-vdW": [4.5, "4.7 to 6.4", "4.8 to 8.3"], "spread": [4.0, 3.3, 2.7]}, "at_250_C": "By r²SCAN+rVV10, on W₂N(001) the precursor binds by 5.3 eV and stays, and is assumed to be taken up at every collision, which is an upper limit, as any barrier on its way in is left out. On W₂N(001) its bound state already has a bond far longer than in the gas, and so is partly reacted. On SiO₂ the precursor is taken up by reacting (O–H* + Ru(tmm)(CO)₃ → O–Ru(CO)₃(tmm·H)*), at about 10^-4 s⁻¹. Its calculated uptake is at least tenfold faster on W₂N(001) by all 3 methods."}, "run_times": {"about": "Measured hours of all the calculations that this pair draws on, most of which other records share. A card is a GPU.", "programs": ["dft", "dft", "PET-MAD-S 1.6.0", "dft-python", "simple-dftd3 1.7"], "r²SCAN+rVV10": {"core_hours": 2146.51, "card_hours": 0.11}, "rev-vdW-DF2": {"core_hours": 99.18}, "optB88-vdW": {"core_hours": 71.98}, "HSE06-D3(BJ)": {"core_hours": 5.19, "card_hours": 0.09}, "ωB97M-V": {"core_hours": 29.33, "card_hours": 0.23}, "searches, and other runs": {"core_hours": 390.08, "card_hours": 0.19}}}